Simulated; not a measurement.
{"formula": "KNaThF6", "space_group": "P-3", "property": "surface energy and band edges", "of": {"face": "(1 0 -1 0)", "termination": "half a plane of Na, with F at 0.42 Å beneath it as cut"}, "method": {"name": "r²SCAN on a slab, with HSE06 for the band edges that are marked so", "program": "dft", "known_error": "In our tests on ten faces, ionisation energies were on average 0.4 eV off in HSE06 and 0.8 in r²SCAN, and up to 1.1 and 1.7 too low (MgO), and seven faces' affinities 0.3 and 0.4 eV off on average, and up to 0.9 and 1.2; the surface energy is untested."}, "notes": ["The cut leaves half of one plane on each side, and a face that ends in a whole plane can have very different values.", "The cut breaks 12.1 Na–F (2.26 to 2.47 Å), 4.0 K–F (2.67 Å) and 4.0 Th–F (2.44 Å) bonds per nm², for the two new faces together.", "The slab is bare and stoichiometric. A learned potential (PET-OMat) chose its cut and starting positions, from which r²SCAN relaxed it, with its middle held. A reconstruction may have been missed.", "The remaining notes are on the crystal's structure and ground state.", "The gap of a halide in r²SCAN is typically 25 to 35% too narrow, by our tests.", "With spin–orbit coupling a gap in r²SCAN is usually too narrow, so it needn't be nearer the real one than the gap without."], "caution": "Some of these results are doubtful; see the notes after them.", "values": {"surface_energy_J_per_m2": 0.45, "ionisation_energy_eV": 7.93, "electron_affinity_eV": 0.48, "ionisation_energy_hse06_eV": 9.01, "electron_affinity_hse06_eV": -0.3, "tensile_surface_stress_averaged_over_directions_N_per_m": 0.1, "outer_atoms_move_out_from_slab_middle_A": {"Na": -0.19}}, "structure": {"cell": {"a": 6.288, "c": 7.864}, "sites": [["K", "2d", "1/3", "2/3", 0.1096], ["Na", "2c", 0, 0, 0.2657], ["Th", "2d", "1/3", "2/3", 0.6234], ["F", "6g", 0.0774, 0.3875, 0.4011], ["F", "6g", 0.1052, 0.381, 0.8247]], "relaxed_in": "r²SCAN", "starting_structure": "a measured one from the Crystallography Open Database", "slab": {"atoms": 54, "thickness_A": 16.3, "surface_cell": {"a": 6.29, "b": 7.86, "gamma": 90.0}}}, "ground_state": {"method": "r²SCAN", "program": "dft", "energy_above_hull_meV_per_atom": 0, "magnetic_order": "none"}, "notes_on_the_results": {"notes": ["Relaxing forms new Na–F bonds of 2.38 Å in place of severed ones.", "The gap is wider than any in our tests, so the band edges may be off by more than in those.", "The values leave out spin–orbit coupling, which takes the crystal's gap from 7.45 to 7.34 eV, and can move both band edges.", "Another cut of this face gives 0.51 J/m²."]}, "run_times": {"this_property": ["The learned potential PET-OMat, first guess at the structure, which DFT may not use (18 atoms): 6 s on 4 vCPUs (AMD EPYC).", "The learned potential PET-OMat, screening and relaxations of candidate slabs, 3 runs (at most 128 atoms): from 86 s (1 face) to 10 min (13 faces) on 16 vCPUs (AMD EPYC), summing to 13 min.", "r²SCAN relaxation in a fixed cell, 8 runs (cell with vacuum): from 15 s (36 atoms, 9 k-points, 5 steps) to 55 s (90 atoms, 6 k-points, 5 steps) on 16 vCPUs, summing to 3.8 min.", "r²SCAN single point, 7 runs: from 15 s (18 atoms, 4×4×4 k-mesh) to 39 s (36 atoms, 4 k-points, cell with vacuum) on 4 vCPUs (Intel Xeon), summing to 3.3 min.", "r²SCAN single point, 8 runs (cell with vacuum): from 12 s (54 atoms, 16 k-points) to 43 s (54 atoms, 12 k-points) on 16 vCPUs, summing to 3.3 min.", "r²SCAN single point with band energies, 4 runs (cell with vacuum): from 22 s (54 atoms, 16 k-points, bands at 8 k-points) to 84 s (90 atoms, 8 k-points, bands at 17 k-points) on 16 vCPUs (Intel Xeon), summing to 3.8 min.", "r²SCAN single point with band energies, 2 runs (18 atoms, bands at 1 k-point): 12 s (18 k-points) and 13 s (24 k-points) on 4 vCPUs (Intel Xeon).", "HSE06 single point with band energies (18 atoms, 18 k-points, bands at 1 k-point): 14 s on 16 vCPUs (Intel Xeon).", "HSE06 single point, 4 runs (4 k-points, cell with vacuum): from 13 s (36 atoms) to 69 s (54 atoms) on 16 vCPUs, summing to 2.7 min.", "Together these used 7.5 vCPU-hours.", "These runs were for 4 cuts of its faces together."]}}